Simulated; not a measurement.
{"material": "amorphous SiO₂/largely crystalline HfO₂ with an oxide layer of 75% Dy and 25% Ta", "family": "dipole layers between amorphous silica and largely crystalline hafnia", "design": {"dopant": "Dy", "codopant": "Ta", "share": 25}, "added_cations_1e14_per_cm2": {"Dy": 5.44, "Ta": 1.81}, "method": "Learned potentials made this structure. NEP89 quenched the two films, and PET-MAD relaxed them, and then, with every mass set to 25 u, melted the middle of the stack at 5000 K, held it at 3200 K for 4.5 ps, cooled it to 1400 K in 9 ps and then to 100 K, and relaxed it. r²SCAN in our DFT code at 500 eV (PAW, Γ point, dipole correction) then relaxed it for up to 12 steps, towards 0.12 eV/Å. Atoms tagged 0 stayed where the potentials put them, and those tagged 2 moved as one body. The undoped stacks' and crystalline oxides' values were calculated beforehand in our DFT code, with the same PAW files. A threshold shift is the vacuum step of a blank, which is the same stack with a layer of HfO₂, less this stack's. The learned potential is poor for open 4f shells, so it melted Y in place of Dy, and only the DFT relaxation tells the two apart. There Dy is trivalent, with its 4f electrons held in the core, so their levels are left out of the gap.", "check_against_measurements": "This method missed its check: for six elements, differences between mean shifts were 0.32 V off, where 0.25 was allowed and predicting no change gives 0.44. That supports a large change's direction, and not its size. The other quantities are unchecked. Measured with Dy alone, in other stacks: about −0.25 V from a 1 nm cap, of which an unknown share reached the interface (Van Elshocht et al., Journal of Vacuum Science and Technology B 27, 209, 2009).", "limits": "There is no silicon channel, gate metal or fixed charge, and the layer was put at the interface by hand. The potentials have no explicit long-range electrostatics. PET-MAD's energies favour large dipoles more than r²SCAN's do, so it probably exaggerates differences between layers. The slab's free faces can set its gap. The melt's height is fixed by an assumed volume for each oxide, which the added thickness mostly repeats.", "note": "This is one small glass. Its step scatters from glass to glass by 0.6 to 1.2 V, depending on the layer, so only the mean of many is a prediction. A state's shares are as our DFT code divides it among the atoms, and another division would give other shares.", "caution": "Some of these results are doubtful; see the notes after them.", "zero_of_the_shifts": "The blank only adds HfO₂ to HfO₂, which should shift nothing, yet its vacuum step lies 0.26 ± 0.05 V from that of the stack with no layer, for an unknown cause. So the zero of these shifts is unsure by about that much, and those from the blank were mostly more negative than the measured ones.", "threshold_shift_of_all_cells_V": {"mean": -0.302, "standard_error": 0.072, "cells": 127, "mean_from_the_stack_with_no_layer": -0.039}, "r2SCAN": {"vacuum_step_hafnia_less_silica_eV": -0.77, "slab_gap_eV": 4.279, "highest_filled_state_shares": {"O": 0.95, "Si": 0.02, "Hf": 0.01, "Ta": 0.0, "Dy": 0.02}, "lowest_empty_state_shares": {"O": 0.54, "Si": 0.1, "Hf": 0.17, "Ta": 0.04, "Dy": 0.15}, "threshold_shift_V": -0.847, "largest_force_left_eV_per_angstrom": 0.062, "dopants": {"Dy": {"effective_coordination_number": 5.5, "oxygen_bond_angstrom": 2.246, "share_of_its_oxygens_on_Si": 0.19, "share_of_its_oxygens_on_Hf": 0.69}, "Ta": {"effective_coordination_number": 4.71, "oxygen_bond_angstrom": 1.897, "share_of_its_oxygens_on_Si": 0.3, "share_of_its_oxygens_on_Hf": 0.5}}, "Si_O_Si_bridges": 44, "oxygens_on_one_Si": 8, "O_O_bonds": 0}, "structure_from_the_learned_potentials": {"cell_angstrom": [10.5, 10.5, 29.0], "elements": "O O O O Si O Si O O O O O Si O O Si Si Si O Si Si O O O Si O Si O O Si O O O Si O O O O O Si Si O O Si O O O O O Si Si O O O O O O Si Si O Si O O O Si Si O O Si O O Si O O Hf Hf O O O O O O O O O Hf Hf O Hf O Hf Hf Hf Hf O O Hf O Hf O O O O O O O O Hf Hf O Hf Hf Hf O O O Hf O O O O O O Hf O Hf O O O O O O Hf Hf O O O Hf O O O O Hf Hf Ta O O Dy Dy Dy O O O O Dy Dy O O Dy Ta O O O O O O", "tags": "1011000011011110101110010000111011011111000100010111010000001110010100101121121211222112121112222122121112122222112222212112111112122121111222121111111111111111111111", "positions_angstrom": [[5.353, 6.147, 9.977], [8.443, 6.073, 7.678], [6.0, 4.239, 11.778], [5.395, 0.035, 12.074], [9.724, 2.888, 8.16], [2.887, 0.908, 7.864], [4.263, 3.494, 6.832], [10.034, 6.24, 5.668], [0.951, 9.39, 9.784], [4.012, 8.52, 12.951], [4.219, 4.968, 6.165], [9.48, 6.471, 10.337], [3.581, 1.732, 9.124], [2.838, 5.506, 10.33], [1.829, 7.093, 12.148], [7.697, 0.242, 5.69], [1.356, 0.136, 10.7], [8.454, 5.959, 6.045], [7.572, 1.119, 11.164], [2.27, 5.513, 11.87], [6.535, 5.448, 10.811], [3.634, 6.554, 8.027], [2.22, 6.694, 5.863], [0.014, 0.88, 11.345], [1.938, 1.7, 6.778], [7.77, 4.581, 5.455], [6.352, 8.117, 5.949], [4.83, 7.526, 5.805], [9.382, 5.397, 12.846], [6.126, 0.443, 10.69], [7.586, 4.781, 9.77], [3.028, 2.708, 6.076], [8.922, 8.861, 8.91], [8.918, 5.497, 9.143], [8.655, 2.882, 6.972], [9.238, 2.026, 9.448], [2.976, 0.148, 18.095], [5.634, 9.764, 17.78], [2.349, 1.387, 10.259], [9.065, 1.763, 11.032], [7.491, 9.409, 8.332], [9.236, 10.458, 5.246], [0.541, 7.594, 7.763], [2.86, 8.324, 11.832], [6.641, 9.567, 5.217], [3.904, 3.24, 8.424], [10.012, 4.357, 8.794], [6.597, 9.794, 9.641], [6.643, 8.289, 7.532], [3.832, 6.576, 9.632], [9.288, 3.924, 13.522], [3.619, 5.505, 12.886], [7.672, 0.173, 7.324], [9.317, 8.053, 12.643], [0.144, 10.117, 7.531], [0.609, 8.67, 5.362], [5.844, 3.1, 6.661], [0.024, 8.908, 8.611], [0.727, 7.261, 6.163], [7.322, 1.73, 5.137], [8.933, 6.679, 11.931], [1.416, 4.221, 12.126], [3.52, 8.02, 10.354], [1.306, 0.767, 5.606], [0.179, 10.134, 5.9], [4.586, 9.994, 13.421], [0.671, 2.4, 7.579], [9.199, 2.859, 12.213], [3.73, 6.478, 6.429], [7.495, 7.1, 5.403], [4.988, 1.3, 9.825], [7.357, 3.101, 6.044], [5.041, 6.984, 18.196], [2.394, 5.359, 20.147], [7.481, 7.1, 23.435], [1.29, 3.655, 19.776], [5.17, 3.831, 18.068], [8.629, 1.851, 23.862], [1.759, 5.617, 15.583], [8.955, 3.602, 22.05], [5.095, 1.803, 19.886], [8.068, 6.885, 17.981], [3.379, 5.347, 23.86], [0.981, 3.598, 21.857], [0.942, 8.85, 23.815], [1.38, 0.13, 19.68], [6.807, 3.104, 16.01], [8.63, 8.849, 23.863], [6.408, 3.508, 19.706], [6.23, 3.603, 21.85], [9.061, 5.297, 18.512], [3.898, 8.724, 18.325], [9.148, 1.85, 18.598], [7.481, 3.601, 23.436], [3.385, 8.854, 23.859], [6.188, 8.852, 23.804], [4.821, 8.853, 22.329], [7.697, 5.089, 19.898], [10.072, 8.851, 22.34], [3.384, 1.851, 23.858], [3.669, 2.7, 12.873], [3.7, 3.601, 22.042], [7.68, 1.894, 19.975], [2.593, 3.897, 18.079], [10.424, 3.58, 18.106], [3.705, 7.101, 22.05], [2.418, 8.85, 19.8], [4.82, 1.853, 22.329], [7.484, 0.099, 23.436], [0.94, 1.852, 23.817], [10.072, 1.852, 22.342], [2.234, 3.599, 23.439], [6.488, 0.035, 19.644], [7.75, 9.032, 19.731], [8.953, 7.104, 22.044], [6.184, 5.352, 23.807], [2.234, 7.101, 23.44], [6.231, 7.099, 21.848], [0.983, 7.104, 21.856], [5.12, 5.21, 20.263], [3.704, 0.103, 22.042], [7.838, 0.439, 17.93], [10.436, 8.809, 20.098], [2.239, 0.1, 23.441], [0.051, 0.336, 18.147], [3.908, 5.389, 18.708], [7.892, 3.51, 17.763], [10.375, 1.916, 20.22], [2.379, 1.956, 19.707], [0.936, 5.355, 23.808], [0.118, 6.869, 17.997], [8.626, 5.353, 23.859], [4.818, 5.35, 22.331], [3.761, 2.091, 17.978], [6.188, 1.854, 23.803], [5.079, 8.997, 20.148], [10.327, 5.374, 20.149], [1.554, 7.275, 16.478], [5.334, 3.995, 14.954], [8.957, 0.101, 22.05], [0.983, 0.1, 21.86], [6.232, 0.1, 21.85], [1.202, 7.141, 19.791], [10.068, 5.354, 22.335], [6.606, 10.452, 16.197], [3.372, 0.356, 14.007], [3.079, 8.593, 16.375], [1.215, 3.712, 16.225], [6.627, 7.147, 19.672], [2.089, 10.498, 15.728], [2.588, 2.08, 16.268], [2.109, 9.799, 11.854], [7.592, 1.386, 15.385], [8.064, 9.24, 15.954], [1.483, 2.17, 12.998], [9.146, 8.869, 18.003], [0.515, 0.574, 14.273], [7.296, 6.542, 11.727], [9.557, 9.477, 14.288], [4.745, 4.081, 13.193], [0.353, 8.735, 15.841], [8.073, 3.89, 14.593], [2.591, 6.946, 18.224], [5.671, 9.852, 14.648], [0.119, 3.412, 14.332], [5.464, 1.629, 16.737]]}, "structure_after_r2SCAN": {"cell_angstrom": [10.5, 10.5, 29.0], "elements": "O O O O Si O Si O O O O O Si O O Si Si Si O Si Si O O O Si O Si O O Si O O O Si O O O O O Si Si O O Si O O O O O Si Si O O O O O O Si Si O Si O O O Si Si O O Si O O Si O O Hf Hf O O O O O O O O O Hf Hf O Hf O Hf Hf Hf Hf O O Hf O Hf O O O O O O O O Hf Hf O Hf Hf Hf O O O Hf O O O O O O Hf O Hf O O O O O O Hf Hf O O O Hf O O O O Hf Hf Ta O O Dy Dy Dy O O O O Dy Dy O O Dy Ta O O O O O O", "tags": "1011000011011110101110010000111011011111000100010111010000001110010100101121121211222112121112222122121112122222112222212112111112122121111222121111111111111111111111", "positions_angstrom": [[5.378, 6.186, 9.955], [8.443, 6.073, 7.678], [6.056, 4.255, 11.706], [5.428, 0.009, 11.975], [9.724, 2.888, 8.16], [2.887, 0.908, 7.864], [4.263, 3.494, 6.832], [10.034, 6.24, 5.668], [0.976, 9.376, 9.768], [4.08, 8.495, 12.879], [4.219, 4.968, 6.165], [9.528, 6.522, 10.222], [3.577, 1.74, 9.115], [2.834, 5.564, 10.268], [1.852, 7.144, 12.111], [7.697, 0.242, 5.69], [1.35, 0.12, 10.685], [8.454, 5.959, 6.045], [7.565, 1.191, 11.131], [2.301, 5.575, 11.811], [6.57, 5.484, 10.771], [3.634, 6.554, 8.027], [2.22, 6.694, 5.863], [-0.01, 0.844, 11.32], [1.938, 1.7, 6.778], [7.77, 4.581, 5.455], [6.352, 8.117, 5.949], [4.83, 7.526, 5.805], [9.508, 5.515, 12.707], [6.147, 0.477, 10.638], [7.608, 4.793, 9.738], [3.028, 2.708, 6.076], [8.922, 8.871, 8.902], [8.933, 5.502, 9.113], [8.655, 2.882, 6.972], [9.255, 1.994, 9.415], [3.38, 0.192, 17.766], [6.049, 9.785, 17.423], [2.336, 1.391, 10.254], [9.071, 1.786, 10.998], [7.491, 9.409, 8.332], [9.236, 10.458, 5.246], [0.541, 7.594, 7.763], [2.902, 8.353, 11.788], [6.641, 9.567, 5.217], [3.904, 3.24, 8.424], [10.012, 4.357, 8.794], [6.613, 9.814, 9.623], [6.643, 8.289, 7.532], [3.86, 6.617, 9.613], [9.386, 4.047, 13.385], [3.689, 5.559, 12.749], [7.672, 0.173, 7.324], [9.417, 8.173, 12.372], [0.144, 10.117, 7.531], [0.609, 8.67, 5.362], [5.844, 3.1, 6.661], [0.024, 8.908, 8.611], [0.727, 7.261, 6.163], [7.322, 1.73, 5.137], [8.993, 6.761, 11.794], [1.418, 4.302, 12.025], [3.541, 8.075, 10.3], [1.306, 0.767, 5.606], [0.179, 10.134, 5.9], [4.706, 9.951, 13.34], [0.671, 2.4, 7.579], [9.288, 2.937, 12.102], [3.73, 6.478, 6.429], [7.495, 7.1, 5.403], [4.993, 1.313, 9.78], [7.357, 3.101, 6.044], [5.469, 7.032, 17.758], [2.839, 5.416, 19.745], [7.924, 7.136, 23.004], [1.723, 3.718, 19.374], [5.655, 3.891, 17.62], [9.072, 1.886, 23.432], [2.223, 5.65, 15.175], [9.398, 3.638, 21.619], [5.529, 1.869, 19.49], [8.494, 6.925, 17.561], [3.822, 5.383, 23.43], [1.424, 3.634, 21.426], [1.385, 8.886, 23.385], [1.799, 0.155, 19.28], [6.968, 3.204, 15.803], [9.073, 8.884, 23.432], [6.87, 3.548, 19.304], [6.673, 3.638, 21.42], [9.471, 5.335, 18.104], [4.309, 8.758, 17.924], [9.573, 1.879, 18.175], [7.924, 3.636, 23.006], [3.828, 8.89, 23.429], [6.632, 8.888, 23.374], [5.264, 8.888, 21.899], [8.133, 5.154, 19.501], [10.516, 8.887, 21.91], [3.827, 1.887, 23.428], [3.66, 2.755, 12.768], [4.143, 3.636, 21.611], [8.123, 1.917, 19.573], [3.028, 3.957, 17.708], [10.838, 3.624, 17.718], [4.148, 7.137, 21.619], [2.851, 8.866, 19.407], [5.263, 1.888, 21.899], [7.927, 0.135, 23.006], [1.383, 1.888, 23.387], [10.515, 1.888, 21.911], [2.677, 3.635, 23.009], [6.921, 0.069, 19.242], [8.189, 9.08, 19.303], [9.396, 7.14, 21.614], [6.627, 5.387, 23.376], [2.677, 7.136, 23.01], [6.674, 7.135, 21.418], [1.426, 7.139, 21.425], [5.56, 5.249, 19.824], [4.147, 0.139, 21.612], [8.266, 0.483, 17.506], [10.873, 8.86, 19.64], [2.682, 0.136, 23.011], [0.526, 0.375, 17.671], [4.348, 5.44, 18.284], [8.298, 3.53, 17.428], [10.802, 1.918, 19.784], [2.793, 2.008, 19.347], [1.38, 5.391, 23.378], [0.543, 6.877, 17.571], [9.07, 5.389, 23.429], [5.261, 5.386, 21.901], [4.134, 2.125, 17.648], [6.631, 1.889, 23.373], [5.518, 9.018, 19.743], [10.763, 5.413, 19.725], [1.957, 7.304, 16.062], [5.396, 4.035, 14.826], [9.4, 0.136, 21.62], [1.426, 0.136, 21.43], [6.675, 0.136, 21.42], [1.632, 7.174, 19.365], [10.511, 5.39, 21.905], [6.97, 10.51, 15.834], [3.542, 0.361, 13.897], [3.403, 8.693, 16.027], [1.61, 3.782, 15.89], [7.047, 7.198, 19.244], [2.255, 10.58, 15.6], [2.917, 2.13, 15.986], [2.107, 9.805, 11.851], [7.758, 1.518, 14.985], [8.428, 9.309, 15.559], [1.504, 2.251, 12.805], [9.567, 8.894, 17.573], [0.689, 0.755, 14.172], [7.355, 6.589, 11.65], [9.875, 9.557, 13.966], [4.775, 4.111, 13.088], [0.673, 8.73, 15.468], [8.132, 4.076, 14.389], [3.012, 6.971, 17.8], [5.894, 9.785, 14.446], [0.194, 3.529, 14.212], [5.776, 1.614, 16.468]]}, "notes_on_the_results": {"known_limit": "Where our DFT code holds a lanthanide's 4f shell in the core, it uses pslibrary's PAW files with an added f projector. That projector was set by agreement with VASP, so a repeat in VASP isn't wholly independent. "}, "run_times": ["melt and quench of 2 cells with the learned potential PET-MAD, 64 runs (166 atoms): 2,088 to 6,981 s each on 4 vCPUs (AMD EPYC, Intel Xeon).", "r²SCAN relaxation in our DFT code, 127 runs (166 atoms): 126 to 1,321 s each on 16 vCPUs (AMD EPYC, Intel Xeon).", "HSE06 single point in our DFT code, 4 runs (166 atoms): 553 to 970 s each on 16 vCPUs (AMD EPYC, Intel Xeon)."]}